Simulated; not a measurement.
{"formula": "La8Sb3Te4S", "space_group": "R-3m", "property": "Mössbauer parameters", "of": {"nucleus": "121Sb"}, "method": {"name": "r²SCAN+rVV10", "program": "dft", "known_error": "In our tests its isomer shifts missed 16 measured ones by 0.5 mm/s on average, and its quadrupole couplings missed 83 measured ones of various elements, three of them Sb's, by 10% in the median."}, "notes": ["The parameters are for atoms at rest. Velocities are for the γ ray of 37.13 keV. The coupling is eQVzz, for the ground level's tabulated quadrupole moment Q of −543 mb (Stone, IAEA, INDC(NDS)-0833, 2021).", "The isomer shift is against InSb, from the density at the nucleus by a straight line that is fitted to the measured shifts of 16 sites. In our tests that line put InSb itself at +0.47 mm/s, and not at zero. How well it ranks similar crystals hasn't been tested.", "Spin–orbit coupling is left out, which can move the gradients at and beside Sb and Te. In our tests it moved some heavy elements' by next to nothing, and Bi's in Bi₂Se₃ by over half."], "caution": "Some of these results are doubtful; see the notes after them.", "values": {"sites": {"Sb": {"isomer_shift_mm_per_s": 1.19, "quadrupole_coupling_mm_per_s": 0.58, "Vzz_1e21_V_per_m2": -1.32, "asymmetry": 0.67, "Vzz_axis": "at right angles to c"}}}, "structure": {"cell": {"a": 9.056, "c": 22.383}, "sites": [["La", "6c", 0, 0, 0.2476], ["La", "18h", 0.1605, 0.8395, 0.5778], ["Sb", "9d", 0.5, 0, 0.5], ["Te", "3a", 0, 0, 0], ["Te", "9e", 0.5, 0, 0], ["S", "3b", 0, 0, 0.5]], "relaxed_in": "r²SCAN+rVV10", "starting_structure": "a calculated one from the Alexandria database"}, "ground_state": {"method": "r²SCAN+rVV10", "program": "dft", "energy_above_hull_meV_per_atom": 27, "magnetic_order": "none"}, "notes_on_the_results": {"notes": ["At Sb, a coarser mesh of k-points changes the quadrupole coupling by 0.04 mm/s.", "By Löwdin's projections, Sb's valence shell holds 1.51 s and 3.86 p electrons, of which the p orbital along the axis of Vzz holds 1.29 electrons, and the two across it 1.29 each on average. These counts move charge from anions to cations, so they compare only between sites with like neighbours, and to about 0.03 electron. In our tests an imbalance of under 0.2 electron followed the gradient poorly. In a few test crystals an s electron was worth about −19 mm/s of shift, and a p electron +1."]}, "run_times": {"this_property": ["r²SCAN+rVV10 single point with electric field gradients, 2 runs (16 atoms): 13 s (6×6×6 k-mesh) and 18 s (7×7×7 k-mesh) on 16 vCPUs (AMD EPYC).", "r²SCAN+rVV10 single point (16 atoms, 432 k-points): 53 s on 16 vCPUs (Intel Xeon).", "Together these used 22 vCPU-minutes."]}}